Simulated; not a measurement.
{"formula": "Ge3SeS2", "space_group": "P2_1/m", "property": "point defect", "of": {"defect": "S vacancy", "site": ["S", "2e", 0.7333, 0.25, 0.9491]}, "method": {"name": "DD-RSH-CAM supercell at one k-point, with the atoms held where r²SCAN+rVV10 left them after a search in PBEsol, and corrected for its size", "program": "VASP 6.6.1, with our DFT code for the band gap and the permittivities, and pydefect 0.10.1 for the correction", "known_error": "Seven anion vacancies' levels were 0.2 eV from measured ones on average."}, "notes": ["Charges from +2 to −2 were calculated, in a supercell of 72 atoms whose images lie 11.6 Å apart. There, at one mean-value k-point, away from Γ, VASP relaxed 15 defect structures with PBEsol, and then, with r²SCAN+rVV10, the best at each charge that the defect held. A relaxation stops, often at its first step in the second functional, once it is predicted to gain under 4 meV more in the first or 8 meV in the second, and that gain is counted. One that runs out of steps may have up to 50 meV left. The size correction (after Kumagai and Oba) uses a static permittivity of 18 to 32 by axis. Of two sites it is on the one that is lowest at a charge of +2, by 0.25 eV in PBEsol. Its other charges were started only there, and on another site its levels may differ."], "caution": "Some of these results are doubtful; see the notes after them.", "structure": {"cell": {"a": 5.785, "b": 3.664, "c": 12.435, "beta": 98.87}, "sites": [["Ge", "2e", 0.1215, 0.25, 0.1519], ["Ge", "2e", 0.255, 0.25, 0.4931], ["Ge", "2e", 0.3393, 0.25, 0.8312], ["Se", "2e", 0.5227, 0.25, 0.2841], ["S", "2e", 0.7333, 0.25, 0.9491], ["S", "2e", 0.9478, 0.25, 0.6117]], "relaxed_in": "r²SCAN+rVV10", "starting_structure": "a calculated one from the Alexandria database"}, "values": {"host_band_gap_eV": 0.85, "stable_charges": [2, -1, -2], "further_charges_may_be_stable": true, "transition_levels": [{"charges": "+2/-1", "above_valence_band_eV": 0.5, "below_conduction_band_eV": 0.35}, {"charges": "-1/-2", "above_valence_band_eV": 0.64, "below_conduction_band_eV": 0.21}]}, "ground_state": {"method": "r²SCAN+rVV10", "program": "our DFT code", "energy_above_hull_meV_per_atom": 64, "magnetic_order": "none"}, "notes_on_the_results": {"notes": ["VASP then ran DD-RSH-CAM on five of the defect's structures and on the perfect cell, with the atoms held. Those are the states that were stable in r²SCAN or might become so, and the hybrid hasn't tested any other charge. The valence-band top is the perfect cell's highest level, moved by r²SCAN's step from its k-point to the true top, and the gap of 0.8 eV is DD-RSH-CAM's by our DFT code. DD-RSH-CAM's share of exact exchange falls from 100% at short range to 8% at long range, which is the inverse of the crystal's electronic permittivity, and is half way between at 0.4 Å.", "As the Fermi level rises through the gap, the defect's charge seems to go from +2 to −1, then −2. (+2/−1) lies 0.50 eV above the valence-band top and 0.35 eV below the conduction-band bottom. It takes more than one electron at once (negative U), and there the charge +1 lies 0.23 eV higher and 0 lies 0.03 eV higher. (−1/−2) lies 0.64 eV above the valence-band top and 0.21 eV below the conduction-band bottom.", "Counting from the valence-band top, the study from r²SCAN+rVV10's energies, in HSE06's gap of 0.9 eV, has (+2/0) at 0.30 eV; (0/−1) at 0.49 eV; (−1/−2) at 0.56 eV. That puts (+2/0) 0.60 eV, (0/−1) 0.41 eV and (−1/−2) 0.33 eV below HSE06's conduction-band bottom.", "At a charge of +2, its 3 nearest Ge (at first 2.44 to 2.51 Å away) move by 0.3 to 0.7 Å outwards. At a charge of −1, with one unpaired electron and 46% of the atoms' spin on three Ge, one Ge atom nearby moves 2.2 Å, into the empty site, and then has 1 Se at 2.47 Å and 2 Ge at 2.52 to 2.56 Å. At a charge of −2, one Ge atom nearby moves 2.3 Å, into the empty site, and then has 4 Ge at 2.53 to 3.05 Å and 1 Se at 2.62 Å.", "That near the conduction-band bottom, and at so high a charge, (−1/−2) may not lie in the gap at all, given the error of the correction for the cell's size. Not every starting structure settled in the search for a distortion that traps an electron at a charge of +2, so a lower state at a charge of +1 may have been missed.", "At a charge of −1 and −2 it has in effect become Ge on S's site beside a vacancy of Ge. No barrier to that change was calculated, so a plain vacancy may persist, with other levels. Only the nearest neighbours are listed, so longer bonds may be left out.", "The study in r²SCAN has these doubts, which the hybrid hasn't tested. A separate search, for the crystal's doping limits, found this defect lower, with a formation energy at the valence-band top of 2.06 eV at a charge of −2, though perhaps on another site. So a stable charge or a level may be missing or wrong here.", "The remaining notes are on the crystal's structure and ground state.", "At its size, the gap in r²SCAN+rVV10 is typically 20 to 40% too narrow, by our tests, and can be under half the real one."]}, "run_times": {"this_property": ["Our DFT code, r²SCAN DFPT permittivity and Born charges with their ground state (12 atoms, 100 k-points, further k-points of its own for the field's response): 72 s on 16 vCPUs (AMD EPYC).", "Our DFT code, RPA@r²SCAN dielectric matrix at one q-point with its ground state (12 atoms, 4 k-points, 1,087 empty bands, 150 eV screening cutoff): 25 s on 16 vCPUs (AMD EPYC).", "Our DFT code, DD-RSH-CAM single point (12 atoms, 70 k-points): 2.9 min on 16 vCPUs (Intel Xeon).", "Our DFT code, DD-RSH-CAM's screened stand-in single point with band energies (12 atoms, 70 k-points, bands at 6 k-points): 3.8 min on 16 vCPUs (Intel Xeon).", "Our DFT code, r²SCAN single point, 2 runs (12 atoms): 9 s (40 k-points) and 20 s (144 k-points) on 4 vCPUs (AMD EPYC).", "Our DFT code, r²SCAN single point with band energies (12 atoms, 100 k-points, bands at 148 k-points): 15 s on 16 vCPUs (AMD EPYC).", "Our DFT code, r²SCAN single point with band energies, 2 runs (12 atoms, 100 k-points): 17 s (bands at 22 k-points) and 17 s (bands at 30 k-points) on 4 vCPUs (AMD EPYC).", "Our DFT code, HSE06 single point with band energies (12 atoms, 70 k-points, bands at 6 k-points): 3.4 min on 16 vCPUs (AMD EPYC).", "Our DFT code, r²SCAN single point with band energies (12 atoms, 70 k-points, bands at 4 k-points): 19 s on 4 vCPUs (AMD EPYC).", "Our DFT code, r²SCAN DFPT Γ-point phonons, permittivity and Born charges with their ground state (12 atoms, 100 k-points, further k-points of its own for the field's response): 1.7 min on 16 vCPUs (AMD EPYC).", "pydefect, finite-size charge corrections, 19 runs: 2 to 4 s each on 4 vCPUs, summing to 50 s.", "Its runs, timed or not, include those on the perfect crystal, and the semilocal search for the defect's structures."]}}